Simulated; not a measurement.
{"material": "amorphous SiO₂/largely crystalline HfO₂ with an oxide layer of 50% Li and 50% Sn, at 3.6×10¹⁴ cations/cm²", "family": "thinner and thicker dipole layers between amorphous silica and largely crystalline hafnia", "design": {"dopant": "Sn", "codopant": "Li", "share": 50, "cations": 4}, "added_cations_1e14_per_cm2": {"Li": 1.81, "Sn": 1.81}, "method": "Learned potentials made this structure. NEP89 quenched the two films, and PET-MAD relaxed them, and then, with every mass set to 25 u, melted the middle of the stack at 5000 K, held it at 3200 K for 4.5 ps, cooled it to 1400 K in 9 ps and then to 100 K, and relaxed it. r²SCAN at 500 eV (PAW, Γ point, dipole correction) then relaxed it for up to 12 steps, towards 0.12 eV/Å. Atoms tagged 0 stayed where the potentials put them, and those tagged 2 moved as one body. The undoped stacks' and crystalline oxides' values were calculated beforehand in the DFT code, with the same PAW files. A threshold shift is the vacuum step of a blank, which is the same stack with a layer of HfO₂, less this stack's. The blank's layer has as many cations as this one. What HSE06 adds to the blank is taken from a blank with eight. No cell was tested for whether bonds still join the silica to the hafnia.", "check_against_measurements": "At this dose the method failed its check. With La, Al and Y, mean shifts from the blank were 0.165 V off, where predicting no shift gives 0.166, though the three came out in the measured order. From the stack with no layer, which wasn't the check's zero, they were 0.05 V off. The measured values were interpolated or scaled from other doses, and the other elements and quantities are unchecked at this one. No measured shift was compared for Li. No measured shift was compared for Sn.", "limits": "There is no silicon channel, gate metal or fixed charge, and the layer was put at the interface by hand. The potentials have no explicit long-range electrostatics. PET-MAD's energies favour large dipoles more than r²SCAN's do, so it probably exaggerates differences between layers. The slab's free faces can set its gap. The melt's height is fixed by an assumed volume for each oxide, which the added thickness mostly repeats.", "note": "This is one small glass. Its step scatters from glass to glass by 0.6 to 1.2 V, depending on the layer, so only the mean of many is a prediction. A state's shares are as the DFT code divides it among the atoms, and another division would give other shares.", "zero_of_the_shifts": "The blank only adds HfO₂ to HfO₂, which should shift nothing, yet its vacuum step lies 0.21 ± 0.05 V from that of the stack with no layer, for an unknown cause. So the zero of these shifts is unsure by about that much, and those from the blank were mostly more negative than the measured ones.", "threshold_shift_of_all_cells_V": {"mean": -0.306, "standard_error": 0.077, "cells": 124, "mean_from_the_stack_with_no_layer": -0.094}, "r2SCAN": {"vacuum_step_hafnia_less_silica_eV": -1.446, "slab_gap_eV": 3.74, "highest_filled_state_shares": {"O": 0.93, "Si": 0.05, "Hf": 0.0, "Sn": 0.0, "Li": 0.02}, "lowest_empty_state_shares": {"O": 0.49, "Si": 0.02, "Hf": 0.35, "Sn": 0.13, "Li": 0.01}, "threshold_shift_V": 0.091, "largest_force_left_eV_per_angstrom": 0.434, "dopants": {"Li": {"effective_coordination_number": 3.3, "oxygen_bond_angstrom": 1.994, "share_of_its_oxygens_on_Si": 1.0, "share_of_its_oxygens_on_Hf": 0.14}, "Sn": {"effective_coordination_number": 5.43, "oxygen_bond_angstrom": 2.053, "share_of_its_oxygens_on_Si": 0.27, "share_of_its_oxygens_on_Hf": 0.73}}, "Si_O_Si_bridges": 43, "oxygens_on_one_Si": 10, "O_O_bonds": 0}, "structure_from_the_learned_potentials": {"cell_angstrom": [10.5, 10.5, 28.0], "elements": "O O O O O O Si Si O Si Si O Si Si O O O Si O O O O O Si O Si O O O O O O Si O O Si Si Si O Si O O O O Si O O O Si O O Si Si Si O Si O O O Si O Si O O O Si O O O Si O O O Hf O Hf O O Hf O O O O O Hf Hf O O O O O O Hf O Hf O O O O Hf O O O O O O Hf Hf Hf Hf O O Hf O O O Hf Hf O O O Hf O O O Hf Hf Hf O Hf O O O Hf Hf O O Hf O O O O O Hf Sn Li Li Sn O O O O O", "tags": "010010110101110000001111100001100101110110010101000011100010001111111111211221122212122212112112111122211112121122222122212122222121121112112111111111111", "positions_angstrom": [[6.141, 8.973, 7.594], [1.31, 3.883, 10.099], [9.391, 1.949, 9.354], [10.166, 5.298, 6.548], [1.186, 8.052, 10.252], [6.963, 2.756, 8.706], [8.378, 3.238, 9.499], [2.261, 10.068, 14.055], [1.742, 6.793, 5.776], [5.028, 8.769, 10.595], [8.683, 5.002, 7.154], [0.808, 5.895, 14.543], [0.127, 3.853, 11.27], [7.363, 10.151, 12.025], [5.403, 3.307, 6.749], [3.148, 7.397, 7.953], [1.824, 9.548, 8.277], [3.17, 6.574, 6.548], [3.683, 3.306, 8.726], [4.172, 9.455, 9.343], [6.183, 0.417, 12.819], [0.741, 2.756, 12.323], [10.033, 7.945, 12.157], [2.964, 3.718, 10.144], [4.216, 9.293, 11.874], [0.199, 6.823, 6.298], [8.494, 9.266, 6.87], [4.538, 7.1, 5.82], [6.724, 8.22, 5.299], [3.205, 2.618, 11.433], [1.151, 0.519, 14.787], [7.877, 6.436, 6.933], [0.592, 8.653, 8.864], [2.523, 4.661, 12.94], [10.077, 9.801, 9.347], [9.022, 0.428, 9.788], [1.098, 8.265, 11.853], [0.036, 6.806, 15.615], [7.638, 0.006, 9.108], [9.033, 8.04, 13.406], [5.109, 7.883, 16.912], [3.407, 5.007, 6.8], [8.854, 4.558, 8.727], [2.01, 7.131, 12.536], [5.357, 8.448, 6.237], [10.422, 2.456, 18.437], [4.016, 9.436, 6.579], [6.6, 9.182, 10.947], [8.147, 7.855, 6.088], [7.968, 3.675, 6.469], [6.979, 1.038, 6.761], [7.304, 10.127, 7.582], [2.295, 3.079, 12.744], [5.238, 5.608, 10.253], [8.579, 0.498, 11.343], [4.506, 4.257, 7.715], [0.11, 7.644, 7.7], [5.345, 5.358, 8.629], [8.04, 6.773, 13.573], [3.329, 9.028, 8.027], [9.567, 7.525, 5.32], [6.842, 2.643, 7.096], [9.007, 3.676, 11.002], [4.952, 10.45, 17.071], [5.091, 7.204, 10.382], [1.44, 2.038, 15.267], [3.705, 5.063, 10.588], [2.134, 2.175, 16.751], [6.426, 4.94, 11.032], [1.372, 5.76, 13.034], [9.907, 8.101, 14.808], [3.654, 0.359, 13.75], [10.249, 3.562, 22.7], [3.352, 9.192, 17.121], [5.124, 7.376, 13.804], [10.247, 10.253, 21.174], [4.998, 9.134, 20.887], [6.676, 2.531, 18.818], [4.96, 6.676, 18.563], [4.997, 6.412, 20.688], [4.998, 3.883, 20.878], [6.745, 3.563, 22.697], [3.293, 10.442, 19.004], [8.497, 9.138, 20.881], [4.998, 1.343, 18.578], [6.747, 5.001, 21.168], [10.25, 6.369, 22.639], [10.245, 1.119, 22.651], [8.517, 0.094, 17.135], [1.496, 9.133, 20.882], [10.137, 5.234, 18.971], [4.942, 2.717, 16.968], [1.496, 7.66, 22.271], [2.892, 8.981, 15.121], [3.279, 3.871, 17.55], [8.498, 3.888, 20.885], [1.57, 4.919, 17.152], [0.946, 7.571, 16.73], [8.352, 3.142, 17.119], [6.58, 7.018, 14.983], [5.005, 1.162, 20.69], [8.497, 6.415, 20.685], [3.244, 8.809, 22.701], [6.731, 0.048, 19.013], [3.087, 7.701, 18.467], [6.525, 9.117, 15.238], [6.733, 9.29, 17.333], [1.497, 2.414, 22.276], [8.487, 6.674, 18.56], [4.997, 7.662, 22.274], [3.158, 5.263, 19.112], [8.385, 8.04, 17.012], [10.249, 4.999, 21.168], [3.248, 6.366, 22.643], [1.502, 6.41, 20.685], [10.246, 8.81, 22.698], [3.247, 10.247, 21.173], [10.109, 9.256, 17.466], [6.746, 6.369, 22.642], [6.748, 8.811, 22.7], [8.498, 1.167, 20.69], [1.575, 1.182, 18.589], [1.499, 3.88, 20.881], [1.515, 9.607, 12.668], [3.248, 3.56, 22.698], [3.248, 4.999, 21.168], [8.496, 7.665, 22.27], [4.999, 2.415, 22.272], [3.25, 1.118, 22.642], [8.478, 1.533, 18.561], [1.493, 1.16, 20.693], [6.861, 5.292, 18.858], [6.862, 5.269, 15.798], [6.748, 10.253, 21.175], [10.203, 3.941, 17.036], [10.228, 0.032, 19.07], [10.207, 7.824, 18.892], [8.498, 2.415, 22.277], [6.723, 7.812, 18.848], [3.235, 2.496, 18.983], [6.752, 1.12, 22.65], [2.574, 2.567, 14.229], [1.462, 10.106, 17.264], [1.396, 6.461, 18.553], [5.062, 9.397, 13.748], [7.867, 5.3, 12.01], [4.367, 0.925, 12.026], [6.511, 3.986, 17.266], [0.136, 2.958, 15.368], [4.755, 5.21, 17.229], [0.141, 5.276, 12.067], [9.531, 5.834, 16.48], [8.158, 9.348, 13.184]]}, "structure_after_r2SCAN": {"cell_angstrom": [10.5, 10.5, 28.0], "elements": "O O O O O O Si Si O Si Si O Si Si O O O Si O O O O O Si O Si O O O O O O Si O O Si Si Si O Si O O O O Si O O O Si O O Si Si Si O Si O O O Si O Si O O O Si O O O Si O O O Hf O Hf O O Hf O O O O O Hf Hf O O O O O O Hf O Hf O O O O Hf O O O O O O Hf Hf Hf Hf O O Hf O O O Hf Hf O O O Hf O O O Hf Hf Hf O Hf O O O Hf Hf O O Hf O O O O O Hf Sn Li Li Sn O O O O O", "tags": "010010110101110000001111100001100101110110010101000011100010001111111111211221122212122212112112111122211112121122222122212122222121121112112111111111111", "positions_angstrom": [[6.141, 8.973, 7.594], [1.354, 3.871, 10.171], [9.391, 1.949, 9.354], [10.166, 5.298, 6.548], [1.158, 7.948, 10.203], [6.963, 2.756, 8.706], [8.355, 3.248, 9.505], [1.901, 9.807, 14.09], [1.742, 6.793, 5.776], [4.958, 8.674, 10.571], [8.683, 5.002, 7.154], [0.882, 5.866, 14.625], [0.117, 3.771, 11.285], [7.222, 10.039, 12.016], [5.403, 3.307, 6.749], [3.148, 7.397, 7.953], [1.824, 9.548, 8.277], [3.17, 6.574, 6.548], [3.683, 3.306, 8.726], [4.172, 9.455, 9.343], [6.019, 0.207, 12.876], [0.656, 2.587, 12.269], [9.906, 7.714, 12.026], [3.006, 3.627, 10.207], [4.1, 9.101, 11.864], [0.199, 6.823, 6.298], [8.494, 9.266, 6.87], [4.538, 7.1, 5.82], [6.724, 8.22, 5.299], [3.149, 2.474, 11.498], [0.748, 0.321, 14.644], [7.877, 6.436, 6.933], [0.592, 8.653, 8.864], [2.485, 4.466, 13.035], [10.077, 9.801, 9.347], [9.004, 0.417, 9.822], [0.99, 8.065, 11.797], [-0.284, 6.56, 15.489], [7.638, 0.006, 9.108], [8.854, 7.758, 13.226], [4.191, 7.74, 17.098], [3.407, 5.007, 6.8], [8.854, 4.558, 8.727], [1.948, 6.958, 12.47], [5.357, 8.448, 6.237], [9.598, 2.176, 18.305], [4.016, 9.436, 6.579], [6.49, 9.177, 10.85], [8.147, 7.855, 6.088], [7.968, 3.675, 6.469], [6.979, 1.038, 6.761], [7.304, 10.127, 7.582], [2.178, 2.896, 12.797], [5.299, 5.518, 10.257], [8.481, 0.39, 11.378], [4.506, 4.257, 7.715], [0.11, 7.644, 7.7], [5.345, 5.358, 8.629], [7.909, 6.457, 13.431], [3.329, 9.028, 8.027], [9.567, 7.525, 5.32], [6.842, 2.643, 7.096], [9.001, 3.651, 11.004], [4.121, 10.229, 17.107], [5.086, 7.107, 10.414], [0.938, 1.81, 15.212], [3.832, 4.896, 10.712], [1.468, 1.863, 16.762], [6.557, 4.829, 10.902], [1.377, 5.616, 13.112], [9.604, 7.863, 14.679], [3.388, -0.025, 13.9], [9.349, 3.28, 22.746], [2.492, 8.928, 17.204], [5.168, 7.131, 13.9], [9.347, 9.971, 21.221], [4.097, 8.852, 20.933], [5.886, 2.246, 18.888], [4.045, 6.423, 18.619], [4.096, 6.13, 20.734], [4.098, 3.601, 20.924], [5.845, 3.281, 22.744], [2.423, 10.18, 19.031], [7.597, 8.856, 20.928], [4.156, 1.079, 18.63], [5.847, 4.719, 21.214], [9.35, 6.087, 22.686], [9.345, 0.837, 22.698], [7.67, -0.218, 17.248], [0.596, 8.851, 20.929], [9.166, 4.954, 18.837], [4.169, 2.489, 17.059], [0.596, 7.378, 22.318], [2.156, 8.674, 15.215], [2.463, 3.603, 17.602], [7.598, 3.606, 20.932], [0.719, 4.594, 17.238], [0.221, 7.293, 16.852], [7.503, 2.862, 17.079], [6.686, 6.864, 15.079], [4.105, 0.88, 20.737], [7.597, 6.133, 20.731], [2.344, 8.527, 22.748], [5.833, -0.234, 19.083], [2.181, 7.428, 18.58], [6.063, 8.914, 15.368], [5.845, 9.034, 17.42], [0.597, 2.132, 22.322], [7.546, 6.354, 18.584], [4.096, 7.38, 22.321], [2.309, 4.994, 19.153], [7.631, 7.702, 16.949], [9.349, 4.717, 21.215], [2.348, 6.084, 22.69], [0.602, 6.128, 20.732], [9.345, 8.528, 22.745], [2.347, 9.965, 21.22], [9.27, 8.951, 17.553], [5.846, 6.087, 22.689], [5.847, 8.529, 22.746], [7.598, 0.885, 20.737], [0.717, 0.931, 18.601], [0.599, 3.598, 20.928], [1.315, 9.42, 12.608], [2.348, 3.278, 22.745], [2.348, 4.717, 21.215], [7.596, 7.383, 22.316], [4.099, 2.133, 22.319], [2.35, 0.836, 22.689], [7.683, 1.266, 18.591], [0.593, 0.878, 20.74], [5.935, 4.991, 19.059], [6.451, 5.41, 16.446], [5.847, 9.971, 21.222], [9.362, 3.691, 16.847], [9.367, -0.23, 19.131], [9.296, 7.517, 18.948], [7.598, 2.133, 22.323], [5.894, 7.532, 18.873], [2.377, 2.241, 19.04], [5.852, 0.838, 22.697], [2.216, 2.354, 14.314], [0.554, 9.878, 17.269], [0.52, 6.158, 18.611], [4.884, 9.124, 13.735], [7.918, 5.061, 12.029], [4.156, 0.672, 12.095], [5.708, 3.75, 17.426], [-0.404, 2.696, 15.276], [3.948, 4.959, 17.269], [0.112, 5.116, 12.202], [9.073, 5.486, 15.881], [7.912, 9.04, 13.1]]}, "run_times": ["melt and quench of 2 cells with the learned potential PET-MAD, 64 runs (153 atoms): 2,410 to 6,810 s each on 4 vCPUs (AMD EPYC, Intel Xeon).", "r²SCAN relaxation, 128 runs (153 atoms): 100 to 807 s each on 16 vCPUs (AMD EPYC, Intel Xeon).", "HSE06 single point, 4 runs (153 atoms): 536 to 932 s each on 16 vCPUs (AMD EPYC, Intel Xeon)."]}